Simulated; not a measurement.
{"formula": "Sc2Ag4In", "space_group": "R-3m", "property": "plasma frequency and Fermi velocity", "method": {"name": "r²SCAN", "program": "The DFT code and BoltzTraP2 26.3.1", "known_error": "In our tests on 28 metals, its plasma frequencies missed the measured ones by 13% in the median and were mostly too high, most of all in the magnets Fe and FeSn, at 1.7 and 2.6 times the measured."}, "notes": ["BoltzTraP2 interpolated the bands from 168 irreducible k-points. The sums over the Fermi surface are at 300 K, without spin–orbit coupling. The plasma frequency is Drude's, unscreened. All electrons are taken to have one mean free path λ, which isn't calculated. Correlations that make electrons heavier are left out."], "structure": {"cell": {"a": 4.785, "c": 20.387}, "sites": [["Sc", "6c", 0, 0, 0.279], ["Ag", "6c", 0, 0, 0.14], ["Ag", "6c", 0, 0, 0.4309], ["In", "3a", 0, 0, 0]], "relaxed_in": "r²SCAN", "starting_structure": "a calculated one from the Alexandria database"}, "values": {"plasma_frequency_eV": 4.39, "rms_fermi_velocity_1e5_m_per_s": 5.64, "resistivity_times_mean_free_path_1e-16_ohm_m2": 15.1, "lowest_plasma_frequency_eV": 4.15, "highest_plasma_frequency_eV": 4.51, "resistivity_times_mean_free_path_along_best_axis_1e-16_ohm_m2": 14.6, "resistivity_times_mean_free_path_along_worst_axis_1e-16_ohm_m2": 16.3}, "ground_state": {"method": "r²SCAN", "program": "dft", "energy_above_hull_meV_per_atom": 77, "magnetic_order": "none"}, "notes_on_the_results": {"notes": ["The plasma frequency is 4.51 eV in the ab plane and 4.15 along c, with a root mean square of 4.39. On their own k-mesh, these sums have 0.45 states per eV and atom at the Fermi level.", "The resistivity times λ is 14.6 × 10⁻¹⁶ Ω m² in the ab plane and 16.3 along c, with a harmonic mean of 15.1."]}, "run_times": {"this_property": ["r²SCAN single point with band energies, 2 runs (7 atoms, 320 k-points): 17 s (bands at 168 k-points) and 21 s (bands at 72 k-points) on 4 vCPUs (Intel Xeon).", "r²SCAN single point with band energies (7 atoms, 320 k-points, bands at 320 k-points): 16 s on 16 vCPUs (Intel Xeon).", "BoltzTraP2, band interpolation and Boltzmann transport, 2 runs (7 atoms, 3 bands): 5 s (168 irreducible k-points) and 6 s (72 irreducible k-points) on 4 vCPUs (AMD EPYC).", "Together these used 7.5 vCPU-minutes."]}}